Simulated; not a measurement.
{"formula": "NaCuZrS3", "space_group": "Cmcm", "property": "point defect", "of": {"defect": "S vacancy", "site": ["S", "8f", 0, 0.3693, 0.5604]}, "method": {"name": "DD-RSH-CAM supercell at one k-point, with the atoms held where r²SCAN left them after a search in PBEsol, and corrected for its size", "program": "VASP 6.6.1, with our DFT code for the band gap and the permittivities, and pydefect 0.10.1 for the correction", "known_error": "Seven anion vacancies' levels were 0.2 eV from measured ones on average."}, "notes": ["The remaining notes are on the crystal's structure and ground state.", "r²SCAN puts Cu's and Ag's filled d levels too high, so such a compound's gap is typically 0.6 to 1.1 eV too narrow, and can close."], "caution": "Some of these results are doubtful; see the notes after them.", "structure": {"cell": {"a": 3.704, "b": 12.969, "c": 9.782}, "sites": [["Na", "4c", 0, 0.2501, 0.25], ["Cu", "4c", 0, 0.5302, 0.25], ["Zr", "4a", 0, 0, 0], ["S", "4c", 0, 0.9229, 0.25], ["S", "8f", 0, 0.3693, 0.5604]], "relaxed_in": "r²SCAN", "starting_structure": "a calculated one from the Materials Project"}, "values": {"host_band_gap_eV": 1.74, "stable_charges": null, "transition_levels": [{"charges": "+2/0", "above_valence_band_eV": null, "below_conduction_band_eV": null}]}, "ground_state": {"method": "r²SCAN", "program": "our DFT code", "energy_above_hull_meV_per_atom": 0, "magnetic_order": "none"}, "notes_on_the_results": {"notes": ["Charges from +2 to 0 were calculated, in a supercell of 60 atoms whose images lie 9.8 Å apart. There, at one mean-value k-point, away from Γ, VASP relaxed seven defect structures with PBEsol, and then, with r²SCAN, the best at each charge that the defect held. A relaxation stops, often at its first step in the second functional, once it is predicted to gain under 4 meV more in the first or 8 meV in the second, and that gain is counted. One that runs out of steps may have up to 50 meV left. The size correction (after Kumagai and Oba) uses a static permittivity of 10 to 69 by axis. Of two sites it is on the one that is lowest at a charge of +2, by 0.42 eV in PBEsol. Its other charges were started only there, and on another site its levels may differ.", "VASP then ran DD-RSH-CAM on four of the defect's structures and on the perfect cell, with the atoms held. Those are the states that were stable in r²SCAN or might become so, and the hybrid hasn't tested any other charge. The valence-band top is the perfect cell's highest level, moved by r²SCAN's step from its k-point to the true top, and the gap of 1.7 eV is DD-RSH-CAM's by our DFT code. DD-RSH-CAM's share of exact exchange falls from 100% at short range to 13% at long range, which is the inverse of the crystal's electronic permittivity, and is half way between at 0.4 Å. Where a band edge is made of d levels whose shell isn't full, DD-RSH-CAM's gap can be far too wide: by 1 to 3 eV in the monoxides from MnO to NiO (Liu et al., 2020, J. Phys.: Condens. Matter 32, 015502). In our tests it is 0.7 eV too wide in TiO₂, whose shell is empty, and in LiCoO₂, whose cobalt has no moment, it is 6.5 eV where HSE06 gives 4.2. In our tests DD-RSH-CAM gives Cu₂O its measured gap, but makes those of CuCl, CuBr and CuI 0.5 to 0.8 eV too wide.", "As the Fermi level rises through the gap, the defect's charge seems to go from +2 to 0. (+2/0) isn't settled: at a charge of +1, the study in r²SCAN, with self-interaction taken out, traps its electron, and the hybrid binds it less than that study does, and by under 0.6 eV if at all, on a structure from that study. Whatever that state's energy, the charges +2 and 0 cross 1.51 eV above the valence-band top and 0.23 eV below the conduction-band bottom. The charge of 0 may not be stable at all, since the state at a charge of +1 may lie lower. No negative state was found to be stable in the gap.", "Counting from the valence-band top, the study from r²SCAN's energies, in HSE06's gap of 1.4 eV, has (+2/+1) at 1.04 eV; (+1/0) at 1.23 eV. That puts (+2/+1) 0.37 eV and (+1/0) 0.17 eV below HSE06's conduction-band bottom. That study's energy at a charge of +1 isn't plain r²SCAN's, whose self-interaction tends to spread a carrier. The trapped electron's energy is taken from its orbital, as calculated in the same structure without that carrier. Not all of that study's levels are settled.", "At a charge of +2, its nearest Cu (at first 2.27 Å away) moves about 0.5 Å outwards, and its 2 nearest Zr (at first 2.58 Å away) move about 0.4 Å outwards. At a charge of 0, its nearest Cu (at first 2.27 Å away) moves about 0.4 Å inwards, and its 2 nearest Zr (at first 2.58 Å away) move about 0.05 Å outwards.", "With self-interaction taken out, the study in r²SCAN traps an electron 0.37 eV from the conduction-band bottom, at a charge of +1. Methods can differ by half an eV or more on such a carrier, even on one structure.", "No run was made at a negative charge, since the search stops where PBEsol shows no level of the defect's own for more electrons, so such a state isn't ruled out.", "These further numbers aren't settled. A state at a charge of +1 isn't counted, since a carrier is bound less than in r²SCAN with its self-interaction taken out. If it is counted, then by DD-RSH-CAM's own states, at +2, +1 and 0, the metastable (+2/+1) lies 0.20 eV below the conduction-band bottom. At a charge of +1 another structure lies 0.04 eV lower, but there a carrier has a wide orbital, which in so small a cell gains too much by exchange with itself."]}, "run_times": {"this_property": ["Our DFT code, r²SCAN DFPT permittivity and Born charges with their ground state (12 atoms, 120 k-points, 675-point k-mesh for the density and further k-points of its own for the field's response): 1.8 min on 16 vCPUs (AMD EPYC).", "Our DFT code, RPA@r²SCAN dielectric matrix at one q-point with its ground state (12 atoms, 3 k-points, 980 empty bands, 150 eV screening cutoff): 13 s on 16 vCPUs (AMD EPYC).", "Our DFT code, DD-RSH-CAM single point (12 atoms, 96 k-points): 2.3 min on 16 vCPUs (AMD EPYC).", "Our DFT code, DD-RSH-CAM's screened stand-in single point with band energies (12 atoms, 96 k-points, bands at 1 k-point): 2.1 min on 16 vCPUs (AMD EPYC).", "Our DFT code, r²SCAN single point (12 atoms, 48 k-points): 5 s on 4 vCPUs (AMD EPYC).", "Our DFT code, HSE06 single point with band energies (12 atoms, 96 k-points, bands at 1 k-point): 95 s on 16 vCPUs (AMD EPYC).", "Our DFT code, r²SCAN single point with band energies (12 atoms, 96 k-points, bands at 4 k-points): 12 s on 4 vCPUs (AMD EPYC).", "Our DFT code, r²SCAN DFPT Γ-point phonons, permittivity and Born charges with their ground state (12 atoms, 120 k-points, 675-point k-mesh for the density and further k-points of its own for the field's response): 2.2 min on 16 vCPUs (AMD EPYC).", "pydefect, finite-size charge corrections, 13 runs: 2 to 12 s each on 4 vCPUs, summing to 47 s.", "Its runs, timed or not, include those on the perfect crystal, and the semilocal search for the defect's structures."]}}